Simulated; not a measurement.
{"formula": "Sc4SiAsSe2", "space_group": "P2/m", "property": "orbital make-up of the electronic states", "method": {"name": "r²SCAN, with Löwdin's projections of the states", "program": "our DFT code", "known_error": "In our tests on 61 crystals, our DFT code and VASP agreed within 0.05 eV on a centre and 1 point on a share nine times in ten, but another choice of orbitals often changes a share by 10 to 60% of itself, and typically moves a centre by 0.1 eV, or by 0.3 for an early metal's d and 0.7 for a metal's p."}, "notes": ["Our DFT code projects the states on free atoms' orbitals, made orthogonal by Löwdin's method, and our own script averages over energy, so counts and shares are approximate.", "A shell's centre is the mean energy of the middle 80% of its filled states, over all its element's atoms, and its marks are the means around their 10% and 90% points. Its count includes its share of the bonds, so a formally empty shell has one too.", "Energies are from the Fermi level, and states are counted down to −17 eV. A shell may have gaps between its marks, so its centre is a mean and needn't be a level. Weight in a distant band can pull a mark far out, and the centre too.", "Densities of states are of both spins, and are converged to about 5%, except beside narrow peaks and in dips. Those at the Fermi level are averaged over about 0.1 eV, so beside a steep edge they take in its tail.", "The rest of the states lies in shells that aren't named, such as most elements' outer s, or in no orbital, as between the atoms. Most metals' empty p shells aren't projected on, so their neighbours' counts and shares take in part of that weight.", "The d shell of Sc is wide enough to take in part of the neighbours' states, so its weight in the filled states and at the Fermi level can be too high.", "These states are calculated without spin–orbit coupling, which would split Se 4p."], "values": {"filled_shells": {"Sc 3d": {"electrons_per_atom": 1.8, "centre_eV": -2.98, "lower_mark_eV": null, "upper_mark_eV": -0.7}, "Si 3p": {"electrons_per_atom": 3.4, "centre_eV": -2.12, "lower_mark_eV": -4.4, "upper_mark_eV": -1.2}, "As 4s": {"electrons_per_atom": 1.6, "centre_eV": -11.48, "lower_mark_eV": -11.7, "upper_mark_eV": -10.5}, "As 4p": {"electrons_per_atom": 4.1, "centre_eV": -3.29, "lower_mark_eV": -5.0, "upper_mark_eV": -2.1}, "Se 4p": {"electrons_per_atom": 4.8, "centre_eV": -4.63, "lower_mark_eV": -5.8, "upper_mark_eV": -3.2}}, "states_at_the_fermi_level_per_eV_per_atom": 0.25, "mean_states_per_eV_per_atom_in_ranges_from_the_fermi_level": {"−1.5 to 0 eV": 0.21, "−0.3 to 0 eV": 0.21, "0 to 0.3 eV": 0.36, "0 to 1.5 eV": 0.68}, "shares_at_the_fermi_level_percent": {"Sc 3d": 83, "Se 4p": 5, "Si 3p": 4, "As 4p": 2, "the rest": 6}, "states_at_the_fermi_level_per_eV_per_atom_of_its_element": {"Sc 3d": 0.42, "Si 3p": 0.08, "As 4s": 0.002, "As 4p": 0.049, "Se 4p": 0.047}}, "structure": {"cell": {"a": 6.699, "b": 3.861, "c": 6.743, "beta": 109.27}, "sites": [["Sc", "2m", 0.2505, 0, 0.7654], ["Sc", "2n", 0.2418, 0.5, 0.2354], ["Si", "1a", 0, 0, 0], ["As", "1e", 0.5, 0.5, 0], ["Se", "1f", 0, 0.5, 0.5], ["Se", "1g", 0.5, 0, 0.5]], "relaxed_in": "r²SCAN", "starting_structure": "a calculated one from the Alexandria database"}, "ground_state": {"method": "r²SCAN", "program": "our DFT code", "energy_above_hull_meV_per_atom": 8, "magnetic_order": "none"}, "notes_on_the_results": {"notes": ["Part of Sc 3d lies far down, among the s bands, which pull its lower mark down to −7.5 eV, so that isn't given as a value.", "Within 1.5 eV of the Fermi level the density of states, per eV and atom and averaged over about 0.1 eV, is highest (1.40) at the upper end of that range. Within 1.5 eV of the Fermi level it is lowest (0.091) at −0.70 eV."]}, "run_times": {"this_property": ["Our DFT code, r²SCAN single point with density of states (8 atoms, 324 k-points, 2,057-point k-mesh for the density of states): 29 s on 16 vCPUs (AMD EPYC)."]}}